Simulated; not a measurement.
{"material": "amorphous In₅₃Sn₃₂Al₁₅ oxide", "family": "amorphous oxide semiconductors", "design": {"base": "In", "second": "Sn", "second_percent": 32, "third": "Al", "third_percent": 15, "fourth": null, "fourth_percent": 0}, "nominal_atomic_percent": {"Al": 5.64, "In": 19.92, "O": 62.41, "Sn": 12.03}, "method": "One cell of this glass, which learned potentials quenched from the melt and DFT then relaxed. One cell's values scatter about the glass's. Springs kept the hot anions from pairing. So fast a quench leaves more disorder than a real glass has, and the composition may really crystallise or unmix. VASP then calculated the cells in r²SCAN+rVV10 at one k-point, without spin. A cell counts as relaxed if no force is over 0.15 eV/Å. A learned potential proposes how the ions follow a strain or a field, and directions in which it slides are pinned. That can leave one cell's modulus a fifth too high. The moduli are Voigt's averages, an upper bound. Neighbours are counted within 1.32 times the cation's usual distance to its three nearest anions, and their means are over the cations. The mean bond length averages each kind of bond's median. The formation energy is from the elements' crystals and molecules, whose runs had their own cutoff and k-meshes, with no correction. The electrons' responses are plain r²SCAN's. The spectrum is of independent electrons on a finer mesh, with the empty bands raised by HSE06's shift. Tauc's line is fitted where α is 30,000 to 200,000 per cm, and no gap is given where it ends well below the cells' lowest transitions. The index is at 633 nm, from ε∞ in a finite field, with that spectrum's dispersion.", "check_against_measurements": {"summary": "Against measurements on dense films and bulk glasses of oxides and oxynitrides, this method's mean error, and its root-mean-square error in a change, were: density 1% low and 5% (45 cases); Young's modulus 18% low and 21% (29 cases); index 1% high and 3% (34 cases); dielectric constant κ 3% low and 37% (76 cases); Tauc gap 13% low and 23% (31 cases, and 1 with no value). Over amorphous materials of all sorts, they were 1% high and 2% for 50 bond lengths, and 1% high and 13% for 53 coordination numbers. No formation energy or thermal conductivity was compared.", "properties": {"density": {"bar": "met", "least_change_taken_as_resolved": "12%"}, "Young's modulus": {"bar": "missed, with an error in a change of 21% (23% among films), against a bar of 11% and 64% for predicting no change", "least_change_taken_as_resolved": "26%"}, "refractive index": {"bar": "missed, with an error in a change of 4.1% among films, against a bar of 3.5% and 19% for predicting no change", "least_change_taken_as_resolved": "7%"}, "dielectric constant κ": {"bar": "missed, with an error in a change of 37% (45% among films), against a bar of 15% and 90% for predicting no change", "least_change_taken_as_resolved": "57%"}, "mean bond length": {"bar": "missed, with an error in a change of 2.7% among films, against a bar of 2% and 22% for predicting no change", "least_change_taken_as_resolved": "4%"}, "mean coordination number": {"bar": "missed, with an error in a change of 13% (15% among films), against a bar of 10% and 69% for predicting no change", "least_change_taken_as_resolved": "17%"}}}, "atoms_in_the_cell": {"Al": 5, "In": 21, "O": 63, "Sn": 12}, "density_g_per_cm3": 6.471, "youngs_modulus_gpa": 114.626, "mean_coordination": 5.711, "mean_bond_length_angstrom": 2.087, "formation_energy_ev_per_atom": -1.95, "bulk_modulus_gpa": 111.536, "shear_modulus_gpa": 43.134, "failures": [], "structure_from_the_learned_potential": {"cubic_cell_side_angstrom": 10.869, "positions_angstrom": {"Al": [[1.668, 7.427, 4.298], [2.347, 10.036, 3.783], [2.12, 9.668, 0.927], [4.372, 3.682, 7.444], [6.682, 5.6, 2.175]], "In": [[4.479, 7.097, 0.107], [1.001, 7.079, 0.868], [4.536, 1.388, 9.535], [5.49, 0.39, 1.71], [1.84, 1.853, 5.221], [7.172, 5.055, 5.533], [7.725, 2.776, 3.042], [9.583, 5.764, 3.36], [1.2, 0.859, 9.328], [5.185, 7.973, 3.818], [8.059, 8.616, 1.579], [2.256, 4.629, 9.747], [3.723, 4.725, 2.761], [3.743, 10.049, 7.104], [10.12, 4.115, 8.822], [9.657, 2.412, 5.612], [6.683, 9.795, 9.758], [7.285, 2.022, 7.495], [10.468, 0.085, 2.624], [9.454, 6.836, 6.998], [4.797, 1.771, 5.07]], "O": [[3.538, 10.724, 2.432], [0.764, 8.944, 10.771], [8.681, 5.623, 8.564], [8.663, 10.133, 0.147], [6.196, 1.203, 3.695], [9.219, 7.445, 0.033], [3.549, 2.667, 3.609], [9.71, 3.852, 2.486], [5.395, 6.257, 5.083], [5.585, 6.557, 9.146], [5.724, 9.858, 7.854], [1.177, 9.59, 2.389], [0.488, 5.22, 0.069], [6.491, 8.059, 0.122], [7.767, 0.622, 9.014], [4.339, 2.09, 0.768], [10.792, 7.701, 8.333], [7.831, 0.227, 6.149], [5.038, 10.561, 10.647], [10.481, 10.588, 8.605], [5.673, 3.974, 2.146], [1.042, 9.238, 4.89], [1.181, 6.809, 5.992], [6.887, 5.283, 0.361], [7.97, 6.835, 2.516], [5.902, 4.566, 7.164], [1.785, 9.369, 7.624], [3.943, 3.479, 9.176], [9.076, 1.282, 3.839], [0.252, 0.918, 6.191], [6.355, 2.577, 9.77], [1.377, 0.96, 3.418], [5.228, 2.0, 7.108], [9.143, 3.313, 10.526], [9.023, 9.59, 3.197], [6.392, 9.573, 2.574], [2.545, 5.649, 4.202], [2.963, 8.116, 1.034], [9.243, 2.722, 7.619], [8.117, 8.576, 8.731], [3.431, 5.386, 7.299], [0.557, 3.527, 5.222], [0.881, 2.876, 9.802], [3.312, 0.181, 5.259], [3.014, 0.753, 8.33], [0.958, 4.986, 7.911], [2.114, 0.465, 0.301], [7.311, 1.524, 1.39], [6.303, 9.259, 5.092], [3.163, 8.408, 3.972], [0.482, 6.874, 2.957], [1.807, 3.394, 1.671], [7.521, 4.744, 3.514], [3.786, 5.052, 0.504], [3.794, 7.951, 7.099], [5.144, 6.555, 2.273], [7.579, 2.95, 5.458], [7.164, 7.152, 6.808], [10.296, 1.334, 0.919], [2.53, 6.75, 9.661], [9.324, 8.823, 6.221], [3.134, 3.171, 6.214], [9.25, 5.562, 5.435]], "Sn": [[5.183, 6.516, 7.129], [0.134, 9.854, 6.587], [9.929, 8.982, 9.732], [8.497, 1.408, 10.687], [5.403, 3.819, 0.127], [10.818, 3.381, 0.901], [1.929, 7.342, 7.871], [7.557, 10.599, 4.144], [1.876, 4.851, 5.994], [7.553, 6.64, 9.857], [7.357, 9.203, 6.828], [2.699, 1.665, 1.947]]}}, "structure_relaxed_by_dft": {"cubic_cell_side_angstrom": 10.851, "positions_angstrom": {"Al": [[1.65, 7.43, 4.291], [2.347, 10.026, 3.774], [2.159, 9.675, 0.933], [4.356, 3.667, 7.439], [6.672, 5.589, 2.179]], "In": [[4.474, 7.094, 0.106], [0.974, 7.103, 0.881], [4.506, 1.377, 9.52], [5.479, 0.37, 1.702], [1.836, 1.847, 5.216], [7.154, 5.037, 5.533], [7.689, 2.764, 3.018], [9.567, 5.742, 3.363], [1.182, 0.855, 9.315], [5.172, 7.954, 3.811], [8.061, 8.597, 1.589], [2.249, 4.64, 9.729], [3.701, 4.727, 2.74], [3.738, 10.045, 7.07], [10.101, 4.095, 8.803], [9.621, 2.432, 5.59], [6.666, 9.778, 9.741], [7.258, 2.016, 7.502], [10.456, 0.083, 2.629], [9.471, 6.799, 6.98], [4.81, 1.806, 5.062]], "O": [[3.521, 10.685, 2.401], [0.801, 8.961, 10.725], [8.681, 5.612, 8.557], [8.674, 10.112, 0.161], [6.176, 1.186, 3.676], [9.238, 7.426, 0.055], [3.558, 2.677, 3.592], [9.696, 3.839, 2.486], [5.372, 6.233, 5.076], [5.582, 6.542, 9.137], [5.717, 9.833, 7.838], [1.173, 9.564, 2.371], [0.496, 5.229, 0.083], [6.492, 8.049, 0.131], [7.759, 0.609, 9.003], [4.346, 2.085, 0.767], [10.778, 7.685, 8.332], [7.829, 0.212, 6.147], [5.007, 10.523, 10.622], [10.444, 10.58, 8.583], [5.673, 3.961, 2.134], [1.025, 9.245, 4.869], [1.169, 6.815, 5.984], [6.891, 5.276, 0.366], [7.953, 6.824, 2.536], [5.887, 4.542, 7.163], [1.772, 9.374, 7.59], [3.922, 3.471, 9.167], [9.053, 1.287, 3.825], [0.231, 0.934, 6.169], [6.342, 2.57, 9.732], [1.388, 0.954, 3.411], [5.2, 1.978, 7.114], [9.122, 3.311, 10.515], [9.019, 9.563, 3.213], [6.389, 9.547, 2.57], [2.53, 5.65, 4.192], [2.967, 8.105, 1.039], [9.217, 2.713, 7.6], [8.109, 8.549, 8.725], [3.422, 5.37, 7.289], [0.552, 3.527, 5.206], [0.879, 2.881, 9.783], [3.321, 0.19, 5.227], [2.989, 0.752, 8.306], [0.945, 4.983, 7.886], [2.13, 0.487, 0.292], [7.298, 1.508, 1.367], [6.289, 9.229, 5.09], [3.154, 8.397, 3.982], [0.462, 6.875, 2.962], [1.81, 3.407, 1.675], [7.502, 4.727, 3.517], [3.783, 5.047, 0.497], [3.79, 7.948, 7.107], [5.132, 6.538, 2.27], [7.514, 2.924, 5.457], [7.155, 7.118, 6.798], [10.303, 1.336, 0.918], [2.54, 6.755, 9.638], [9.308, 8.786, 6.208], [3.131, 3.171, 6.193], [9.244, 5.506, 5.436]], "Sn": [[5.168, 6.5, 7.122], [0.113, 9.855, 6.566], [9.927, 8.97, 9.721], [8.512, 1.393, 10.668], [5.403, 3.812, 0.117], [10.803, 3.391, 0.9], [1.923, 7.356, 7.863], [7.545, 10.577, 4.144], [1.869, 4.85, 5.979], [7.555, 6.632, 9.843], [7.349, 9.167, 6.817], [2.703, 1.674, 1.942]]}}, "run_times": ["melt and quench on the learned potential PET-MAD-S 1.6 (with VASP's single points, to correct its pressure), 6 runs (96 to 101 atoms): 3,650 to 8,298 s each on 16 vCPUs (AMD EPYC).", "r²SCAN+rVV10 relaxation in VASP, 6 runs (96 to 101 atoms): 555 to 1,870 s each on 16 vCPUs (AMD EPYC, Intel Xeon).", "r²SCAN response to a field in VASP, 4 runs (96 to 101 atoms): 1,336 to 2,404 s each on 16 vCPUs (AMD EPYC, Intel Xeon).", "r²SCAN+rVV10 force constants in VASP, 4 runs (96 to 101 atoms): 640 to 1,248 s each on 16 vCPUs (AMD EPYC, Intel Xeon).", "r²SCAN+rVV10 elastic constants in VASP, 6 runs (96 to 101 atoms): 906 to 2,897 s each on 16 vCPUs (AMD EPYC, Intel Xeon).", "HSE06 levels in VASP, 4 runs (96 to 101 atoms): 178 to 353 s each on 16 vCPUs (AMD EPYC, Intel Xeon).", "r²SCAN optical spectrum in VASP, 4 runs (96 to 101 atoms): 1,316 to 2,090 s each on 16 vCPUs (AMD EPYC, Intel Xeon)."]}